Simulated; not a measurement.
{"material": "TaC on ZnO(10-10)", "family": "contacts to zinc oxide and gallium oxide", "design": {"semiconductor": "ZnO", "face": "(10-10)", "contact": "TaC"}, "name": "TaC on ZnO(10-10)", "semiconductor": "ZnO", "semiconductor_face": "(10-10)", "contact": "TaC", "contact_structure": "rock salt", "contact_space_group": "Fm-3m", "spin": "none, so any magnetic order is left out", "terminating_element": null, "segregated_element": null, "method": "Periodic cells of alternating semiconductor and contact, each with two interfaces and its own orientation of the contact, which takes the strain. The learned potential PET-MAD chose each cell's endings and arrangement. Our DFT code then relaxed all but the semiconductor's middle in r²SCAN (PAW, 480 eV). A barrier joins r²SCAN's Fermi level to the bulk's HSE06 band edges through the electrostatic potential in that middle, with spin–orbit coupling in the valence edge. It and the interface energy are means of the cell's two interfaces. The interface energy is against the bulk semiconductor and the strained contact, whose strain energy is the learned potential's, at the chemical potentials given, which are in the middle of any range that is left free, and against the pure element for any added atoms. That with no reservoir has each cell at the potentials that favour it least, of those that the two crystals allow. A relaxation has settled once its forces are under 0.12 eV/Å and the next step promises under 0.03 eV, or once they are under 0.35 eV/Å and two steps have gained under 0.03 eV.", "check_against_measurements": {"summary": "This method failed its comparison with measurements on such contacts. Against published electron barriers of 28 contacts on ZnO and β-Ga₂O₃, it was 0.57 eV off (root mean square), and 0.28 eV too low on average. The difference between two contacts was 0.75 eV off, which is worse than the 0.25 eV of predicting none, as it makes barriers vary with the metal far more than measured ones do. Compounds and interface energies are unchecked. That comparison came before the search was made to favour stoichiometric faces, and a rerun of most of its cases was still worse than predicting none. The calculated gaps of ZnO and β-Ga₂O₃ are only 2.50 and 4.19 eV, against a measured 3.35 (as quoted in Allen's thesis, University of Canterbury, 2008) and 4.88 (as quoted by Mock et al., Physical Review B 96, 245205, 2017), so hole barriers are probably too low. So these values are this method's, and aren't known to be a real contact's.", "properties": {}}, "notes": ["every interface is clean and at 0 K; the search lets the outer 3 to 4 Å of each crystal mix, which for a reactive metal can take up most or all of the contact, as that may be only 11 Å thick", "the search is short and can miss the lowest arrangement, and the barriers have no image lowering or band bending", "the k-mesh is shifted to leave out the zone's centre, so states at a band's very edge aren't sampled; a negative barrier means that the Fermi level lies in the band, and its size is rough", "VASP supplied the band edges' small steps from the k-mesh to the true extrema, and the spin–orbit shift", "in choosing the cells, any more or less O than a stoichiometric face has was priced at whichever end of the semiconductor's range of chemical potentials favours it least"], "caution": "Some of these results are doubtful; see the notes after them.", "electron_barrier_eV": -0.19, "hole_barrier_eV": 2.69, "hse06_band_gap_eV": 2.5, "interface_energy_J_per_m2": -0.21, "interface_energy_with_no_reservoir_J_per_m2": 1.66, "values_are": "means over the cells", "cells_without_a_result": 0, "barrier_standard_error_eV": 0.36, "barrier_standard_error_is": "from the difference between a cell's two interfaces", "chemical_potentials_against_the_elements_eV": {"Zn": -1.64, "O": -1.64, "Ta": -0.74, "C": -0.74}, "cells": [{"contact_face": "(111)", "contact_strains_percent": [2.6, -4.4], "area_angstrom2": 33.8, "formula": "C20O34Ta24Zn31", "electron_barrier_eV": -0.19, "hole_barrier_eV": 2.69, "interface_energy_J_per_m2": -0.21, "rough_electron_barriers_at_the_semiconductors_upper_and_lower_faces_from_the_field_in_its_middle_eV": [-0.55, 0.16], "k_mesh": [6, 6, 1], "largest_force_eV_per_angstrom": 0.099, "relaxation_settled": true, "thickest_mixed_layer_angstrom": 0.0, "contact_atoms": 44, "contact_atoms_over_3.6_angstrom_from_the_semiconductors": 28, "structure_from_the_learned_potential": {"lattice_angstrom": [[3.239, 5.226, 0.0], [-3.239, 5.226, 0.0], [0.001, 2.328, 37.561]], "species": ["Ta", "Ta", "Ta", "Ta", "C", "C", "C", "C", "Ta", "Ta", "Ta", "Ta", "O", "O", "O", "Zn", "Zn", "Zn", "O", "O", "Zn", "O", "O", "Zn", "O", "Zn", "Zn", "O", "O", "O", "Zn", "Zn", "Zn", "O", "Zn", "O", "Zn", "O", "Zn", "O", "Zn", "O", "Zn", "O", "Zn", "O", "Zn", "O", "Zn", "O", "Zn", "O", "Zn", "O", "Zn", "O", "Zn", "O", "Zn", "O", "Zn", "O", "Zn", "O", "Zn", "Zn", "O", "O", "O", "O", "Zn", "Zn", "Zn", "Zn", "O", "O", "O", "Ta", "Ta", "Ta", "Ta", "C", "C", "C", "C", "Ta", "Ta", "Ta", "Ta", "C", "C", "C", "C", "Ta", "Ta", "Ta", "Ta", "C", "C", "C", "C", "Ta", "Ta", "Ta", "Ta", "C", "C", "C", "C"], "cartesian_positions_angstrom": [[0.001, 8.175, -16.04], [-1.65, 5.55, -16.043], [1.65, 5.551, -16.042], [-0.001, 2.935, -16.022], [0.0, 1.171, -14.782], [1.629, 3.784, -14.769], [-1.63, 3.786, -14.768], [0.0, 6.384, -14.771], [-0.003, 4.619, -13.595], [1.607, 7.223, -13.577], [-1.61, 7.221, -13.577], [-0.005, 9.866, -13.552], [-0.002, 8.072, -12.487], [-1.615, 5.458, -12.325], [1.612, 5.458, -12.324], [-0.001, 2.852, -11.471], [-1.602, 5.123, -10.291], [1.596, 5.122, -10.289], [1.463, 3.159, -10.142], [-1.466, 3.159, -10.143], [-0.002, 7.811, -9.491], [-0.003, 5.834, -9.426], [-0.002, 0.515, -9.409], [-0.002, 2.438, -8.978], [-0.0, 8.39, -7.549], [-0.002, 5.25, -7.5], [-0.002, 10.352, -7.459], [-0.0, 3.28, -7.298], [-1.634, 5.84, -6.575], [1.631, 5.84, -6.575], [-1.575, 7.819, -6.495], [1.574, 7.819, -6.494], [1.619, 5.235, -4.667], [1.629, 3.255, -4.663], [-1.619, 5.235, -4.667], [-1.629, 3.255, -4.662], [0.0, 2.62, -3.74], [0.0, 0.64, -3.74], [0.0, 7.846, -3.74], [0.0, 5.866, -3.74], [0.0, 0.008, -1.87], [0.0, 8.479, -1.87], [0.0, 5.233, -1.87], [0.0, 3.253, -1.87], [1.619, 2.62, -0.935], [-1.619, 5.866, -0.935], [-1.619, 2.62, -0.935], [1.619, 5.866, -0.935], [-1.619, 5.233, 0.935], [-1.619, 3.253, 0.935], [1.619, 5.233, 0.935], [1.619, 3.253, 0.935], [0.0, 7.846, 1.87], [0.0, 5.866, 1.87], [0.0, 2.62, 1.87], [0.0, 0.64, 1.87], [0.0, 5.233, 3.74], [0.0, 3.253, 3.74], [0.0, 0.008, 3.74], [0.0, 8.479, 3.74], [-1.62, 2.648, 4.693], [1.619, 5.902, 4.609], [1.62, 2.622, 4.68], [-1.62, 5.874, 4.643], [1.621, 5.181, 6.376], [-1.618, 5.172, 6.442], [-1.617, 3.213, 6.679], [1.623, 3.223, 6.664], [0.002, 5.881, 7.246], [-0.001, 0.652, 7.25], [0.008, 2.612, 7.606], [-0.001, 7.841, 7.613], [0.282, 5.308, 8.991], [2.961, 5.313, 8.999], [0.013, 2.182, 9.738], [-0.012, 7.404, 9.74], [-1.617, 4.704, 9.802], [1.616, 6.454, 11.103], [-1.621, 6.481, 11.122], [-0.07, 3.799, 11.159], [0.069, 9.024, 11.163], [1.618, 4.662, 12.287], [-0.006, 7.264, 12.386], [0.002, 2.04, 12.385], [-1.621, 4.706, 12.402], [1.62, 2.916, 13.68], [0.031, 5.509, 13.687], [-0.031, 0.286, 13.688], [-1.62, 2.892, 13.686], [0.001, 8.951, 14.98], [1.619, 6.35, 14.996], [-1.62, 6.342, 14.971], [-0.002, 3.725, 14.98], [0.004, 1.946, 16.302], [-1.62, 4.56, 16.299], [1.621, 4.558, 16.297], [-0.003, 7.171, 16.302], [1.62, 2.777, 17.588], [-0.002, 5.386, 17.583], [0.001, 0.162, 17.588], [-1.622, 2.777, 17.588], [1.614, 6.217, 18.87], [0.0, 8.832, 18.88], [0.0, 3.608, 18.871], [-1.613, 6.219, 18.872], [-0.001, 1.819, 20.169], [-1.618, 4.438, 20.182], [1.617, 4.438, 20.182], [0.0, 7.053, 20.193]]}, "structure_relaxed_in_r2scan": {"lattice_angstrom": [[3.239, 5.226, 0.0], [-3.239, 5.226, 0.0], [-0.004, 2.44, 37.572]], "species": ["Ta", "Ta", "Ta", "Ta", "C", "C", "C", "C", "Ta", "Ta", "Ta", "Ta", "O", "O", "O", "Zn", "Zn", "Zn", "O", "O", "Zn", "O", "O", "Zn", "O", "Zn", "Zn", "O", "O", "O", "Zn", "Zn", "Zn", "O", "Zn", "O", "Zn", "O", "Zn", "O", "Zn", "O", "Zn", "O", "Zn", "O", "Zn", "O", "Zn", "O", "Zn", "O", "Zn", "O", "Zn", "O", "Zn", "O", "Zn", "O", "Zn", "O", "Zn", "O", "Zn", "Zn", "O", "O", "O", "O", "Zn", "Zn", "Zn", "Zn", "O", "O", "O", "Ta", "Ta", "Ta", "Ta", "C", "C", "C", "C", "Ta", "Ta", "Ta", "Ta", "C", "C", "C", "C", "Ta", "Ta", "Ta", "Ta", "C", "C", "C", "C", "Ta", "Ta", "Ta", "Ta", "C", "C", "C", "C"], "cartesian_positions_angstrom": [[-0.001, 8.188, -16.055], [-1.656, 5.571, -16.033], [1.654, 5.57, -16.032], [-0.001, 2.947, -16.052], [-0.001, 1.198, -14.771], [1.62, 3.807, -14.765], [-1.624, 3.806, -14.764], [-0.004, 6.428, -14.795], [-0.005, 4.685, -13.604], [1.594, 7.246, -13.599], [-1.602, 7.246, -13.6], [-0.005, 9.884, -13.577], [0.001, 8.074, -12.488], [-1.632, 5.476, -12.305], [1.629, 5.472, -12.306], [0.0, 2.928, -11.483], [-1.601, 5.164, -10.306], [1.6, 5.165, -10.305], [1.45, 3.206, -10.108], [-1.45, 3.205, -10.109], [-0.0, 7.848, -9.536], [-0.0, 5.873, -9.415], [-0.0, 0.54, -9.39], [-0.0, 2.466, -8.968], [-0.0, 8.401, -7.536], [-0.0, 5.27, -7.521], [-0.0, 10.357, -7.476], [-0.0, 3.303, -7.269], [-1.635, 5.85, -6.57], [1.635, 5.85, -6.57], [-1.574, 7.83, -6.5], [1.573, 7.83, -6.5], [1.619, 5.236, -4.679], [1.629, 3.258, -4.651], [-1.619, 5.236, -4.679], [-1.629, 3.258, -4.651], [0.0, 2.62, -3.74], [0.0, 0.64, -3.74], [0.0, 7.846, -3.74], [0.0, 5.866, -3.74], [0.0, 0.008, -1.87], [0.0, 8.479, -1.87], [0.0, 5.233, -1.87], [0.0, 3.253, -1.87], [1.619, 2.62, -0.935], [-1.619, 5.866, -0.935], [-1.619, 2.62, -0.935], [1.619, 5.866, -0.935], [-1.619, 5.233, 0.935], [-1.619, 3.253, 0.935], [1.619, 5.233, 0.935], [1.619, 3.253, 0.935], [0.0, 7.846, 1.87], [0.0, 5.866, 1.87], [0.0, 2.62, 1.87], [0.0, 0.64, 1.87], [0.0, 5.233, 3.74], [0.0, 3.253, 3.74], [0.0, 0.008, 3.74], [0.0, 8.479, 3.74], [-1.62, 2.645, 4.713], [1.619, 5.903, 4.592], [1.62, 2.613, 4.701], [-1.619, 5.871, 4.633], [1.621, 5.169, 6.367], [-1.617, 5.16, 6.449], [-1.619, 3.203, 6.678], [1.622, 3.215, 6.665], [0.008, 5.868, 7.242], [-0.004, 0.642, 7.237], [0.008, 2.59, 7.625], [-0.005, 7.815, 7.629], [0.307, 5.289, 9.004], [2.938, 5.3, 9.001], [0.017, 2.216, 9.7], [-0.01, 7.434, 9.716], [-1.621, 4.746, 9.808], [1.624, 6.437, 11.089], [-1.624, 6.499, 11.128], [-0.074, 3.825, 11.168], [0.075, 9.052, 11.166], [1.618, 4.669, 12.333], [-0.021, 7.276, 12.4], [0.02, 2.039, 12.388], [-1.619, 4.697, 12.408], [1.596, 2.902, 13.732], [0.02, 5.512, 13.72], [-0.018, 0.272, 13.723], [-1.596, 2.886, 13.698], [-0.003, 8.995, 14.991], [1.615, 6.379, 14.981], [-1.624, 6.378, 14.974], [-0.007, 3.763, 14.978], [-0.004, 1.995, 16.32], [-1.58, 4.622, 16.325], [1.57, 4.613, 16.333], [-0.006, 7.241, 16.33], [1.613, 2.854, 17.607], [-0.007, 5.467, 17.612], [-0.005, 0.234, 17.603], [-1.626, 2.854, 17.606], [1.574, 6.325, 18.862], [-0.004, 8.954, 18.877], [-0.012, 3.701, 18.859], [-1.591, 6.328, 18.865], [-0.008, 1.926, 20.184], [-1.626, 4.547, 20.179], [1.615, 4.548, 20.182], [-0.005, 7.169, 20.197]]}}], "notes_on_the_results": {"notes": ["in cell 1 the two interfaces together hold much more O than the semiconductor's formula gives, as the search could add and remove atoms; a real contact with less O to draw on could have another barrier", "at electron barriers under 0.37 eV the Fermi level is inside r²SCAN's own conduction band, whose electrons may hold the barrier up", "a negative interface energy may mean that the two crystals gain by reacting, or may come from where a free chemical potential was put in its range. The barrier is that of the arrangements found, and another search could give a different one", "the search could add or remove atoms at the chemical potentials given, as if from a reservoir, and the interface energy includes what that gained; had the two crystals been their only source, with pure elements left over, the same cells would give 1.66 J/m², or less if those elements reacted in turn"]}, "run_times": ["structure search with the learned potential PET-MAD (109 atoms): 453 s on 16 vCPUs (AMD EPYC).", "r²SCAN relaxation in our DFT code (109 atoms): 106 s on 16 vCPUs (Intel Xeon).", "r²SCAN single point in our DFT code (109 atoms): 522 s on 16 vCPUs (Intel Xeon)."]}